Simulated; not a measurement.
{"material": "amorphous Al₆₁Mg₁₇Ge₁₄Si₈ oxide", "nominal_atomic_percent": {"Al": 24.16, "Ge": 5.54, "Mg": 6.73, "O": 60.4, "Si": 3.17}, "how_its_cells_were_made": "The learned potential PET-MAD-S 1.6 cooled 6 melts of about 99 atoms (starting temperature 3000 to 3400 K) at 65 to 74 K/ps, with its pressure corrected to DFT's, to 45% of their starting temperature, and then to 300 K in a few ps. VASP, in r²SCAN+rVV10 without spin, then relaxed each glass's atoms and volume at 0 K. Springs kept the hot anions from pairing. So fast a quench leaves more disorder than a real glass has, and the composition may really crystallise or unmix.", "cell": "Number 6 of 6. One cell's values scatter about the glass's.", "atoms_in_the_cell": {"Al": 24, "Ge": 5, "Mg": 7, "O": 59, "Si": 3}, "structure": {"method": "A learned potential's quench, last relaxed in r²SCAN+rVV10 by our DFT code.", "cubic_cell_side_angstrom": 10.303, "positions_angstrom": {"Al": [[9.33, 7.93, 8.81], [4.36, 5.27, 9.21], [4.02, 6.97, 4.78], [4.52, 9.13, 7.6], [8.77, 5.88, 1.01], [1.57, 6.45, 10.24], [9.25, 1.25, 9.04], [6.08, 8.96, 9.88], [2.76, 1.14, 6.28], [5.97, 6.04, 1.63], [7.77, 0.85, 1.06], [2.48, 10.13, 3.39], [8.32, 1.26, 4.14], [3.6, 7.86, 1.97], [2.17, 4.32, 5.67], [6.61, 4.98, 4.64], [9.83, 0.51, 6.61], [1.32, 9.51, 8.39], [8.05, 8.75, 2.16], [7.01, 6.62, 9.17], [6.73, 1.21, 8.19], [3.2, 9.86, 0.15], [4.81, 1.69, 2.12], [5.6, 6.8, 6.86]], "Ge": [[3.15, 2.94, 0.65], [7.5, 3.45, 2.22], [0.47, 10.24, 1.22], [7.68, 8.96, 5.27], [4.92, 3.5, 6.7]], "Mg": [[0.02, 3.29, 0.53], [0.61, 7.47, 2.78], [9.85, 5.11, 4.12], [0.83, 2.05, 3.97], [2.35, 6.89, 7.57], [2.85, 4.93, 2.71], [5.06, 9.97, 4.73]], "O": [[9.88, 5.85, 2.3], [1.03, 3.88, 4.45], [3.24, 2.96, 6.31], [1.51, 4.84, 7.26], [9.41, 9.21, 5.74], [7.05, 5.87, 7.51], [0.1, 2.71, 8.88], [1.28, 0.69, 7.18], [6.55, 2.04, 1.8], [2.09, 6.67, 1.63], [6.94, 9.61, 1.02], [9.8, 9.81, 8.45], [4.56, 8.67, 0.6], [2.44, 9.24, 1.74], [5.63, 6.32, 5.1], [6.6, 4.82, 2.83], [7.78, 8.11, 3.78], [7.57, 1.46, 9.71], [9.25, 7.12, 7.18], [1.7, 3.48, 1.45], [3.65, 3.7, 9.53], [0.78, 7.76, 9.3], [8.37, 1.21, 7.41], [5.68, 10.14, 8.61], [3.95, 7.59, 6.51], [4.16, 0.11, 6.4], [1.33, 8.38, 6.78], [4.18, 3.36, 2.09], [3.02, 5.53, 4.7], [6.38, 8.47, 6.3], [8.22, 5.34, 5.27], [8.45, 2.97, 3.57], [4.47, 6.34, 2.36], [7.03, 0.31, 4.95], [9.74, 1.37, 5.11], [9.29, 4.47, 7.47], [5.42, 7.53, 8.57], [5.86, 5.57, 10.21], [4.64, 5.12, 7.42], [0.26, 6.81, 4.78], [7.64, 8.32, 9.23], [3.11, 9.3, 8.69], [3.03, 6.36, 9.32], [5.7, 2.53, 7.83], [8.73, 6.26, 9.64], [1.2, 8.97, 4.09], [9.82, 8.73, 1.53], [3.83, 1.25, 0.61], [1.47, 0.09, 10.06], [7.43, 7.01, 1.5], [1.15, 0.88, 2.48], [2.31, 1.06, 4.65], [9.58, 1.19, 0.58], [0.64, 4.98, 9.74], [3.84, 8.4, 3.77], [8.41, 0.3, 2.68], [4.31, 0.51, 3.19], [8.46, 4.05, 0.91], [5.83, 3.55, 5.22]], "Si": [[8.54, 5.74, 6.84], [0.36, 4.24, 8.3], [0.51, 8.26, 5.39]]}}, "density": {"method": "The volume that VASP's r²SCAN+rVV10 gave after the learned potential's quench.", "known_error": "It was 4% from the measured density (root mean square) in 45 oxide glasses and dense films.", "g_per_cm3": 3.35}, "thermal_conductivity": {"method": "Calculated by the harmonic theory of Allen and Feldman, in r²SCAN+rVV10 without spin, by our plane-wave PAW DFT code. That relaxed the cell's atoms again at its volume, to 0.003 eV/Å, and found its force constants by perturbation theory, at 500 eV and Γ. They were interpolated to 4×4×4 wavevectors, with the long-ranged forces of the Born charges. A mode's diffusivity sums its couplings to the others by the heat flux, and we gave that sum's delta function a Gaussian's standard deviation of 1.5 meV, which is four spacings of the lower half of the modes. The modes have Bose–Einstein statistics, and the structure is frozen at every temperature. Anharmonicity, the long free paths of sound waves, any electrons' heat and a film's interfaces are left out.", "known_error": "It usually reads low, and it failed its check on films. For about 55 bulk oxide glasses at room temperature, it gave a median 0.8 of the measured value, and 0.65 to 1.1 for eight in ten. About a quarter of those were measured as diffusivities, which we multiplied by our own heat capacities. For 19 oxide and nitride films the median was 0.8 too, but that range was 0.5 to 1.6, and it predicted the changes between one laboratory's films no better than assuming none. In–Zn and In–Ga–Zn oxides read 0.45 to 0.75, and no oxide of Hf or Zr could be checked. Other temperatures are nearly unchecked, and the cold values can be much lower still, as Si₃N₄'s was at 100 K.", "at_300_k_w_per_m_k": 1.25, "along_x_y_and_z_at_300_k_w_per_m_k": [1.32, 1.08, 1.36], "by_temperature_w_per_m_k": {"100 K": 0.515, "150 K": 0.79, "200 K": 0.995, "250 K": 1.14, "300 K": 1.25, "400 K": 1.39, "500 K": 1.47, "600 K": 1.52}}, "dielectric_response": {"method": "Perturbation theory in r²SCAN+rVV10 by our DFT code, on a shifted 2×2×2 mesh, with the ions' part from the harmonic modes at Γ. One soft mode can dominate that part in a cell.", "known_error": "These weren't themselves checked against measurements. In 356 oxide cells both constants were a median 2% above those of a method in VASP, whose static constant erred by about 25% against measured oxides. That one was 1.6 to 1.8 times too high for five of nine films with much La or Zr, and only 0.4 to 0.6 of the four highest measured constants, those of Nb₂O₅, SrTa₂O₆, LaLuO₃ and a bismuth borate.", "electronic_dielectric_constant": 2.85, "static_dielectric_constant": 8.83, "mean_born_charges_e": {"Al": 2.78, "Ge": 3.16, "Mg": 2.07, "O": -1.81, "Si": 3.22}}, "run_times": ["r²SCAN+rVV10 relaxation, perturbation theory with a field and Allen–Feldman sums in our DFT code (98 atoms): 375 s on 16 vCPUs (AMD EPYC)."]}